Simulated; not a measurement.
{"formula": "Na2LiI3", "space_group": "Immm", "property": "spin–orbit splittings at the band edges", "method": {"name": "r²SCAN with spin–orbit coupling", "program": "dft", "known_error": "In our tests on 11 semiconductors with no atom heavier than tellurium, r²SCAN's split-off energies were typically 5% under the measured ones (in Carrier and Wei, arXiv:cond-mat/0403409), while its gaps are usually too narrow, and its spin splittings have had only one test against measurement (Sakano et al., arXiv:1205.3005)."}, "notes": ["The bands, and so the gap, were made self-consistent with spin–orbit coupling, with no atom moved.", "The crystal has an inversion, which with time reversal keeps every level twofold, so no band's spins are split.", "The remaining notes are on the crystal's structure and ground state.", "The gap of a halide in r²SCAN+rVV10 is typically 25 to 35% too narrow, by our tests.", "With spin–orbit coupling a gap in r²SCAN+rVV10 is usually too narrow, so it needn't be nearer the real one than the gap without."], "values": {"r²SCAN_gap_without_the_coupling_eV": 4.67, "r²SCAN_gap_with_the_coupling_eV": 4.34, "valence_top_at": "Γ", "conduction_bottom_at": "Γ", "valence_spin_splitting_meV": 0, "valence_spin_splitting_coefficient_α_eV_Å": 0, "conduction_spin_splitting_meV": 0, "conduction_spin_splitting_coefficient_α_eV_Å": 0}, "structure": {"cell": {"a": 4.401, "b": 6.295, "c": 13.296}, "sites": [["Na", "4i", 0, 0, 0.3311], ["Li", "2a", 0, 0, 0], ["I", "2d", 0.5, 0, 0.5], ["I", "4j", 0.5, 0, 0.1569]], "relaxed_in": "r²SCAN+rVV10", "starting_structure": "a calculated one from the Alexandria database"}, "ground_state": {"method": "r²SCAN+rVV10", "program": "dft", "energy_above_hull_meV_per_atom": 10, "magnetic_order": "none"}, "notes_on_the_results": {"notes": ["Without the coupling, the valence edge at Γ has three levels within 51 meV. With it, the second pair of levels there lies 34 meV lower than the first, and the third 816 meV lower. The closest fit to one threefold level has a split-off energy of 798 meV. That doesn't count as a value, since without the coupling another level lies 540 meV lower, and the coupling here may be strong enough to mingle the two.", "Without the coupling, the conduction edge isn't a threefold level that lies clear of the other bands, so it gets no split-off energy."]}, "run_times": {"this_property": ["r²SCAN single point, 2 runs (6 atoms): 4 s (48 k-points) and 9 s (192 k-points) on 4 vCPUs (Intel Xeon).", "r²SCAN single point with band energies, 2 runs (6 atoms, 48 k-points): 4 s (bands at 4 k-points) and 14 s (bands at 78 k-points) on 4 vCPUs (Intel Xeon).", "r²SCAN+SOC single point with band energies (6 atoms, 48 k-points, with a search for the band edges over many further k-points): 5 s on 16 vCPUs (AMD EPYC).", "Together these used 3.4 vCPU-minutes."]}}